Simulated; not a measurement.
{"formula": "Y2Ir5Ga4", "space_group": "Fmmm", "property": "plasma frequency and Fermi velocity", "method": {"name": "r²SCAN", "program": "The DFT code and BoltzTraP2 26.3.1", "known_error": "In our tests on 28 metals, its plasma frequencies missed the measured ones by 13% in the median and were mostly too high, most of all in the magnets Fe and FeSn, at 1.7 and 2.6 times the measured."}, "notes": ["BoltzTraP2 interpolated the bands from 3660 irreducible k-points. The sums over the Fermi surface are at 300 K, without spin–orbit coupling. The plasma frequency is Drude's, unscreened. All electrons are taken to have one mean free path λ, which isn't calculated. Correlations that make electrons heavier are left out."], "values": {"plasma_frequency_eV": 3.43, "rms_fermi_velocity_1e5_m_per_s": 4.06, "resistivity_times_mean_free_path_1e-16_ohm_m2": 19.4, "lowest_plasma_frequency_eV": 1.74, "highest_plasma_frequency_eV": 4.97, "resistivity_times_mean_free_path_along_best_axis_1e-16_ohm_m2": 10.7, "resistivity_times_mean_free_path_along_worst_axis_1e-16_ohm_m2": 50.4}, "structure": {"cell": {"a": 5.614, "b": 9.458, "c": 14.898}, "sites": [["Y", "8i", 0, 0, 0.3803], ["Ir", "4a", 0, 0, 0], ["Ir", "8e", 0.25, 0.25, 0], ["Ir", "8f", 0.25, 0.25, 0.25], ["Ga", "16m", 0, 0.1562, 0.131]], "relaxed_in": "r²SCAN", "starting_structure": "a calculated one from the Alexandria database"}, "ground_state": {"method": "r²SCAN", "program": "dft", "energy_above_hull_meV_per_atom": 75, "magnetic_order": "none"}, "notes_on_the_results": {"notes": ["The plasma frequency is 4.97 eV along c, 2.76 along a and 1.74 along b, with a root mean square of 3.43. On their own k-mesh, these sums have 0.49 states per eV and atom at the Fermi level.", "The resistivity times λ is 10.7 × 10⁻¹⁶ Ω m² along c, 24.1 along a and 50.4 along b, with a harmonic mean of 19.4."]}, "run_times": {"this_property": ["r²SCAN single point with band energies, 11 runs (11 atoms, 245 k-points): from 5 s (bands at 88 k-points) to 58 s (bands at 1,240 k-points) on 16 vCPUs, summing to 4.7 min.", "BoltzTraP2, band interpolation and Boltzmann transport, 4 runs (11 atoms): from 5 s (7 bands, 88 irreducible k-points) to 17 s (8 bands, 1,240 irreducible k-points) on 4 vCPUs (AMD EPYC), summing to 37 s.", "BoltzTraP2, band interpolation and Boltzmann transport (11 atoms, 8 bands, 3,660 irreducible k-points): 71 s on 32 vCPUs (AMD EPYC).", "Together these used 1.9 vCPU-hours."]}}